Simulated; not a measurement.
{"formula": "Au2F5", "space_group": "P-1", "property": "refractive index and optical absorption", "method": {"name": "r²SCAN by independent particles, moved to HSE06's gap, without excitons, local fields, phonons or spin–orbit coupling", "program": "dft", "known_error": "We have no test on magnets, and in our tests on 54 other crystals with direct gaps over 1.2 eV, it missed the refractive index measured below the gap by 3% on average."}, "notes": ["Spin–orbit coupling, which is left out, narrows the band gap by an estimated 0.06 eV, and may move the onsets by as much.", "The onsets share the error of HSE06's gap. We have no test on such magnets, and in our tests on 44 magnetic insulators of 3d metals HSE06 missed the measured gap by 0.7 eV on average.", "The remaining notes are on the crystal's structure and ground state.", "r²SCAN can choose the wrong magnetic order, or give one to a crystal that really has none."], "caution": "Some of these results are doubtful; see the notes after them.", "values": {"refractive_index_at_long_wavelengths": 2.19, "electronic_permittivity": 4.79, "refractive_index_at_589_nm": 2.63, "refractive_index_at_589_nm_by_polarisation": {"at 34° from a": 2.14, "at 35° from c": 2.65, "at 57° from a": 3.06}, "birefringence_at_long_wavelengths": 0.571, "birefringence_at_589_nm": 0.926, "abbe_number": null, "onset_of_direct_absorption_at_1_per_μm_eV": 1.78, "onset_above_band_gap_eV": 0.14, "onset_of_direct_absorption_at_10_per_μm_eV": 1.95, "direct_absorption_at_589_nm_per_μm": 18, "efficiency_of_an_ideal_solar_cell_0.5_μm_thick_by_direct_absorption_percent": 24.6}, "structure": {"cell": {"a": 5.16, "b": 7.673, "c": 11.523, "alpha": 91.6, "beta": 91.29, "gamma": 68.69}, "sites": [["Au", "1a", 0, 0, 0], ["Au", "1b", 0, 0, 0.5], ["Au", "1c", 0, 0.5, 0], ["Au", "1g", 0, 0.5, 0.5], ["Au", "2i", 0.4301, 0.2298, 0.2304], ["Au", "2i", 0.4468, 0.7437, 0.2521], ["F", "2i", 0.032, 0.8237, 0.8732], ["F", "2i", 0.1095, 0.7434, 0.5568], ["F", "2i", 0.0685, 0.8957, 0.341], ["F", "2i", 0.1865, 0.7847, 0.099], ["F", "2i", 0.2083, 0.412, 0.8447], ["F", "2i", 0.3233, 0.3207, 0.5947], ["F", "2i", 0.311, 0.4577, 0.3243], ["F", "2i", 0.385, 0.3808, 0.0896], ["F", "2i", 0.5264, 0.9168, 0.6337], ["F", "2i", 0.4515, 0.996, 0.8646]], "relaxed_in": "r²SCAN", "starting_structure": "a guess, made by putting other elements into another crystal's structure, and relaxing or resizing it with learned potentials"}, "ground_state": {"method": "r²SCAN", "program": "dft", "energy_above_hull_meV_per_atom": 21, "magnetic_order": "ferrimagnetic"}, "notes_on_the_results": {"notes": ["Every transition is moved up by 1.25 eV, which makes the least direct gap 1.77 eV, as in HSE06. The band gap in HSE06 is 1.64 eV, and without a phonon or the flip of a spin nothing is absorbed between the two.", "The transition across r²SCAN's least direct gap, at Γ, is weak: its Kane energy 2|p|²/m is 0.13 eV, as a mean over polarisations. No transition at that point up to 3.0 eV higher has a mean Kane energy of 1 eV.", "Some polarisation reaches 1 per μm at 1.77 eV, and at 1.95 eV all of them do, a spread of 0.18 eV. The first polarisation lies at 40° from a and the last at 21° from b, 87° apart.", "Up to 9 eV, the mean ε₂, smoothed by 0.1 eV, has peaks of 5.7 at 2.5 eV and 3.2 at 7.2 eV.", "Light of 589 nm lies above the direct gap, so the index there is the real part of a complex one, which we haven't tested and which can change fast with the wavelength. The mean index doesn't rise from 656 nm to 486, where it is 2.98 and 2.17, so it has no Abbe number.", "Sunlight (AM1.5G) offers 24.3 mA/cm² above the band gap of 1.64 eV, of which a film 500 nm thick on a mirror, with no reflection at its front, absorbs 19.9 by direct transitions. With only the radiative loss of a perfect absorber with that gap, a film's efficiency would be 24.6%. That is as uncertain as the absorption near the edge.", "The shift exceeds the gap that it corrects, so the strength of the absorption near the edge is uncertain. Where that absorption is strong, the index is uncertain too, even at long wavelengths. In a magnet one shift for all transitions is crude, and those within an ion's own shell, which colour many such crystals, are missing. If p, d or f levels of Au form a band edge, spin–orbit coupling mixes them, which can brighten a weak or forbidden transition, though not one that parity forbids, and can shrink the spread between polarisations.", "The remaining notes are on the crystal's structure and ground state.", "The crystal's relaxation moved far from the starting structure.", "Its opposed Au moments are equal, as in an antiferromagnet, and it counts as ferrimagnetic only because no symmetry relates their sites.", "Without a U, the gap in r²SCAN of a compound with moments on an open d shell can be several times too narrow."]}, "run_times": {"this_property": ["HSE06 single point with band energies (28 atoms, 24 k-points, bands at 7 k-points, spin-polarised): 77 s on 32 vCPUs (AMD EPYC).", "r²SCAN single point with independent-particle optics (28 atoms, 112 k-points, 235 bands, k·p interpolation between the k-points, spin-polarised): 2.7 min on 16 vCPUs (Intel Xeon).", "r²SCAN single point with independent-particle optics (28 atoms, 112 k-points, 1 k-point for the optics, 37 empty bands, spin-polarised): 2.1 min on 16 vCPUs (AMD EPYC).", "Together these used 2.0 vCPU-hours."]}}